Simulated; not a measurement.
{"formula": "Ca3SbBO3", "space_group": "P6_3/mmc", "property": "point defect", "of": {"defect": "Te on Sb's site"}, "method": {"name": "r²SCAN supercell at one k-point, searched from several starting structures in PBEsol, relaxed in VASP, given its energies by single points in our DFT code, corrected for its size, and set against HSE06's band edges", "program": "VASP 6.6.1 for the supercells' structures, with our DFT code for their energies, our DFT code for the band edges and the permittivity, and pydefect 0.10.1 for the correction", "known_error": "Twenty donors' levels were 0.15 eV from measured ones on average, but the seven deeper than 0.1 eV were 0.4 off and the worst 1.4; formation energies were 0.5 eV off for Schottky and Frenkel pairs, nearly all in halides, and a like calculation of neutral oxygen vacancies was 0.8 eV off. All those tests but the oxygen vacancies' had VASP's energies for the supercells, and not our DFT code's. The cells weren't relaxed again in our DFT code, which would usually change the energies only slightly. A capture's relaxation and emission peak are more sensitive to that."}, "notes": ["Charges from +1 to −1 were calculated, in a supercell of 64 atoms whose images lie 10.3 Å apart. There, at one mean-value k-point, away from Γ, VASP relaxed eleven defect structures with PBEsol, and then, with r²SCAN, the best at each charge that the defect held. A relaxation stops, often at its first step in the second functional, once it is predicted to gain under 4 meV more in the first or 8 meV in the second, and that gain is counted. One that runs out of steps may have up to 50 meV left. The size correction (after Kumagai and Oba) uses a static permittivity of 10.0 to 13.8 by axis.", "The remaining notes are on the crystal's structure and ground state.", "The gap in r²SCAN is typically 20 to 30% too narrow, by our tests.", "With spin–orbit coupling a gap in r²SCAN is usually too narrow, so it needn't be nearer the real one than the gap without."], "caution": "Some of these results are doubtful; see the notes after them.", "values": {"host_band_gap_eV": 2.89, "stable_charges": [1, 0], "transition_levels": [{"charges": "+1/0", "above_valence_band_eV": 2.66, "below_conduction_band_eV": 0.24}], "formation_energy_with_fermi_level_at_valence_band_top_eV": {"+1": -1.09, "0": 1.57, "-1": 4.51}, "formation_energy_with_fermi_level_in_mid_gap_eV": 0.36, "growth_for_these_energies": {"favours_the_defect": "most", "chemical_potentials_from_elements_at_0_K_eV": {"Te": -2.31, "Sb": -1.2}, "in_equilibrium_with": ["solid CaB₆ from the Materials Project", "solid Ca₃(BO₃)₂ from the Materials Project", "solid CaO from the Materials Project", "solid CaTe from the Materials Project"]}, "unpaired_electrons": {"+1": 0, "0": 1}, "capture_of_a_carrier": {"charge_before": 0, "captures": "hole", "zero_phonon_line_eV": 2.66, "relaxation_energy_eV": 0.4, "mean_phonon_energy_meV": 53, "huang_rhys_factor": null, "classical_barrier_to_nonradiative_capture_eV": null, "emission_peak_if_radiative_eV": 2.26, "emission_width_at_300_K_eV": 0.39}}, "structure": {"cell": {"a": 5.132, "c": 12.781}, "sites": [["Ca", "2b", 0, 0, 0.25], ["Ca", "4f", "1/3", "2/3", 0.6135], ["Sb", "2a", 0, 0, 0], ["B", "2c", "1/3", "2/3", 0.25], ["O", "6h", 0.4879, 0.9758, 0.25]], "relaxed_in": "r²SCAN", "starting_structure": "a calculated one, made by putting other elements into a structure from the Materials Project or the Crystallography Open Database and relaxing it with the learned potential PET-OMat"}, "ground_state": {"method": "r²SCAN", "program": "our DFT code", "energy_above_hull_meV_per_atom": 0, "magnetic_order": "none"}, "notes_on_the_results": {"notes": ["Aligned by the mean electrostatic potential, HSE06's valence-band top lies 0.21 eV below r²SCAN's, and its conduction-band bottom 0.16 eV above r²SCAN's, whose gap is 2.53 eV with the supercell's settings. These values leave out spin–orbit coupling, which narrows the ground state's gap by 0.16 eV. Unless it is said below, a deep level stays put while those edges move, so its depth changes by that edge's shift.", "The formation energies and levels are from single points in our DFT code with r²SCAN, at the same k-point, on the structures that VASP relaxed: the perfect cell's and the defect's at charges of +1, 0 and −1. The elements' energies are our DFT code's too, as the chemical potentials are. The structures, the spins, the orbitals that decide which states count and the relaxation that follows a capture are VASP's. So are r²SCAN's own gap and band edges above, and the energy by which the perfect crystal traps a carrier, which therefore compares only roughly with the energies here.", "No negative state was found to be stable in the gap (though the crossing (0/−1) lies only 0.05 eV inside the conduction band).", "At a charge of +1, it has 8 Ca at 3.22 to 3.38 Å, where Sb had 8 Ca at 3.20 to 3.30 Å. At a charge of 0, with one unpaired electron and 64% of the atoms' spin on six Ca, it has 8 Ca at 3.20 to 3.35 Å, where Sb had 8 Ca at 3.20 to 3.30 Å.", "At a charge of 0 the defect can capture a hole from the valence-band top, which frees 2.66 eV. The atoms then move, by 1.3 amu^½ Å in mass-weighted distance, and give 0.40 eV to phonons, so the emission peaks at 2.26 eV. Of that relaxation, 0.22 eV is the correction for the cell's size, mostly for the ions' polarisation beyond it. The motion and its forces are only those within the cell. By the forces that set off that motion, the phonons' mean energy is 53 meV. That makes the band 0.34 eV wide at half its height in the cold, and 0.39 eV at 300 K. The classical barrier to capture and the Huang–Rhys factor are too sensitive to the small forces that were left on the initial structure to be given. Any error in HSE06's gap passes into these energies. Stiff modes rule the phonons' mean energy, so a Huang–Rhys factor made from it would be a lower bound. The hole is taken from its band's edge, though by this method it first traps itself in this crystal, by perhaps 0.22 eV, which would lower the zero-phonon line by as much. In our tests in GaN, this method's emission peaks were 0.15 to 0.9 eV too low.", "O₂ is taken as no richer than at 1000 K and 1 bar, and all else is at 0 K. With the Fermi level less than 1.09 eV above the valence-band top its energy is below zero, so it would form until it had pushed the Fermi level back.", "Only the nearest neighbours are listed, so longer bonds may be left out. HSE06 often makes so wide a gap too narrow, by a few tenths of an eV or, in the widest, by over 2 eV, so levels may lie further from one edge or both than is given, and one just inside the true gap may be missed. The edges' error also passes into the formation energies of charged states, and of those with a shallow or localised carrier."]}, "run_times": {"this_property": ["Our DFT code, r²SCAN single point (16 atoms, 50 k-points): 10 s on 4 vCPUs (Intel Xeon).", "Our DFT code, HSE06 single point with band energies (16 atoms, 50 k-points, bands at 1 k-point): 49 s on 16 vCPUs (Intel Xeon).", "Our DFT code, r²SCAN single point with band energies (16 atoms, 108 k-points, bands at 4 k-points): 16 s on 4 vCPUs (Intel Xeon).", "Our DFT code, r²SCAN DFPT Γ-point phonons, permittivity and Born charges with their ground state (16 atoms, 81 k-points, further k-points of its own for the field's response): 46 s on 16 vCPUs (AMD EPYC).", "pydefect, finite-size charge corrections, 16 runs: 2 to 3 s each on 4 vCPUs (Intel Xeon), summing to 37 s.", "Our DFT code, r²SCAN single point, 4 runs (64 atoms, 1 k-point): from 28 s (charged cell) to 63 s (spin-polarised) on 4 vCPUs (Intel Xeon), summing to 3.0 min.", "Its runs, timed or not, include those on the perfect crystal, and any on an element, but not those behind its hull of competing phases."]}}